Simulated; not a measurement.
{"formula": "BiScSe3", "space_group": "P2_1/m", "property": "large polarons", "method": {"name": "r²SCAN+rVV10, by Fröhlich's model and Feynman's solution of it, from the band masses, the Born charges and the vibrations at Γ, with the response to a field in r²SCAN", "program": "dft", "known_error": "In our tests on six simple semiconductors and halides, the electrons' coupling lay within 20% of the value that follows from measurements in five (listed by Devreese, arXiv:cond-mat/0004497) and was half of it in CuCl (whose measured phonon we took from memory), and holes, edges of d or f bands and compounds of Pb, Bi or Po weren't tested."}, "notes": ["Spin–orbit coupling is left out. Where an edge is made of the levels of Bi or Se, other than s levels, it can change that carrier's mass severalfold, and the other values change with the mass.", "Masses are in electron masses, at the polar phonons' energy from each band edge, and α is the Fröhlich coupling. The model leaves out short-range forces, which can trap a carrier whatever its α.", "Here k is in the reciprocal vectors of the cell that is given.", "The remaining notes are on the crystal's structure and ground state.", "Without spin–orbit coupling, the gap in r²SCAN+rVV10 of a compound of Pb, Bi or Po can be far wider than the real one, as it is in PbTe and Bi₂Te₃.", "With spin–orbit coupling a gap in r²SCAN+rVV10 is usually too narrow, so it needn't be nearer the real one than the gap without."], "caution": "Some of these results are doubtful; see the notes after them.", "values": {"electron_frohlich_coupling": 1.33, "electron_polaron_binding_meV": 31, "electron_polaron_mass_m_e": 0.79, "hole_frohlich_coupling": 1.25, "hole_polaron_binding_meV": 29, "hole_polaron_mass_m_e": 0.69, "mean_longitudinal_polar_phonon_meV": 22}, "structure": {"cell": {"a": 6.723, "b": 3.975, "c": 10.41, "beta": 100.09}, "sites": [["Bi", "2e", 0.1511, 0.25, 0.1483], ["Sc", "2e", 0.2656, 0.25, 0.5148], ["Se", "2e", 0.5364, 0.25, 0.3467], ["Se", "2e", 0.7367, 0.25, 1.0144], ["Se", "2e", 0.9466, 0.25, 0.6388]], "relaxed_in": "r²SCAN+rVV10", "starting_structure": "a calculated one from the Alexandria database"}, "ground_state": {"method": "r²SCAN+rVV10", "program": "dft", "energy_above_hull_meV_per_atom": 35, "magnetic_order": "none"}, "notes_on_the_results": {"notes": ["ε∞ is 10.15 and ε₀ is 30.9, and 1/ε∞ − 1/ε₀, as a mean over directions, is 0.0643. The longitudinal polar modes that screen most lie between 10 and 35 meV. One mean stands for them only roughly.", "Electrons, at a point near k = (0.16, 0, −0.08): the conductivity mass is 0.59, and α uses ⟨√m⟩² = 0.68. Summed over the polar modes, α is 1.33, and with a mean phonon of 23 meV the length √(ħ/2mω) is 15.8 Å. The polaron is bound by 30.6 meV, and its mass is 0.79. With the band's anisotropy, the coupling is taken to add to the polaron's mass as α = 1.56 would in a round band. By direction and band, the masses run from about 0.33 to 2.0 or more, so one mass stands for them only roughly.", "Holes, at a point near k = (0.13, 0.02, 0.46): the conductivity mass is 0.51, and α uses ⟨√m⟩² = 0.61. Summed over the polar modes, α is 1.25, and with a mean phonon of 23 meV the length √(ħ/2mω) is 16.6 Å. The polaron is bound by 29.0 meV, and its mass is 0.69. With the band's anisotropy, the coupling is taken to add to the polaron's mass as α = 1.61 would in a round band. By direction and band, the masses run from about 0.25 to 1.7 or more, so one mass stands for them only roughly.", "With so narrow a calculated gap, ε∞ and a light band's mass can be far off, and the polarons' values with them."]}, "run_times": {"this_property": ["r²SCAN+rVV10 finite-difference Γ-point phonons with their ground state (10 atoms, 80 k-points): 92 s on 16 vCPUs (AMD EPYC).", "r²SCAN DFPT permittivity and Born charges with their ground state (10 atoms, 80 k-points, further k-points of its own for the field's response): 34 s on 16 vCPUs (AMD EPYC).", "r²SCAN+rVV10 single point with band energies, 2 runs (10 atoms, 36 k-points): 15 s (bands at 197 k-points) and 18 s (bands at 393 k-points) on 16 vCPUs (AMD EPYC).", "r²SCAN+rVV10 single point with band energies, 3 runs (10 atoms, 36 k-points): from 9 s (bands at 1 k-point) to 10 s (bands at 5 k-points) on 4 vCPUs (AMD EPYC), summing to 28 s.", "Together these used 44 vCPU-minutes."]}}